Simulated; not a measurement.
{"property": "adsorption energy", "adsorbate": "NH2", "adsorbate_name": "amino radical", "adsorbate_formula": "H2N", "surface": "a free sheet of graphene", "series": ["Adsorption of NHx on a free sheet of graphene, changing the number of H", "Adsorption of the radicals CH3, NH2, OH and F on a free sheet of graphene, changing the element", "Adsorption of NH2 on layered materials, changing the material"], "definition": "The energy of the slab with one adsorbate, less those of the relaxed clean slab and the free adsorbate, so that a negative one means binding. It has no zero-point, thermal or spin–orbit term.", "method": "Plane-wave PAW DFT, with a dipole correction and Gaussian smearing of 0.2 eV, extrapolated to none. r²SCAN+rVV10 relaxed the slabs at a cutoff of 570 eV with a shifted 3×3 mesh. rev-vdW-DF2 and RPBE-D3 are self-consistent single points on those structures, at 510 eV. D3 is the dftd3 library's, with zero damping for RPBE. The free adsorbate is in a box, at Γ with 0.01 eV of smearing. The DFT code's cutoffs are the middle of a smooth edge, and its single points have its search for lower electronic states. Its runs with the adsorbate are spin-polarised, with a free moment.", "slab": "The sheet has the bulk crystal's lattice, and one atom is held so that it can't drift. Its cell has 50 C, and one adsorbate on one side, which is 0.77 per nm².", "search": "The learned potential PET-MAD with D3 and another learned potential proposed poses from 208 starts and 24 further moves. DFT took a few steps in 7 trials, and went on to relax 3. The search was for the whole molecule, and didn't look for its reactions, whose products may lie much lower. Starts were put in contact, so a barrier may lie between the gas and a structure here.", "known_errors": "Against 9 measured energies of hydrocarbons, N₂ and CO on graphite or graphene, r²SCAN+rVV10 passed our check. It missed them by 0.01 eV on average (3% of their mean), and changes between like cases by 0.02 eV (7%). The other methods' errors in the energies were 6% in rev-vdW-DF2 and 6% in RPBE-D3. None of those adsorbates was a radical or a reactive fragment, so this case counts as unchecked. In 76 adsorptions of molecules on silicon and, less often, its oxide and nitride, mostly weak ones, the mean differences from our values corrected to CCSD(T) were 8% (0.05 eV) for r²SCAN+rVV10, 10% for rev-vdW-DF2, 12% for ωB97M-V, 15% for RPBE-D3 and 17% for HSE06-D3. In 70 random cases, two searches that were at least as thorough as this one differed by over 0.05 eV in five (by up to 1.2 eV, or about 50%), and in a sixth only one of them found a minimum with the molecule whole. So a lower structure is missed in a few per cent or more. In 25 cases, 1.3 to 2 times the area moved the energy by 0.02 eV on average (1%), and 0.19 at most. In 27 cases on nine crystalline faces, a slab half as thick again moved it by 0.01 eV on average (1%) and 0.08 at most, but on rutile TiO₂(110) the thickness moved it by up to 0.3 eV (12%).", "adsorption_energy_eV": {"r²SCAN+rVV10": -0.16, "rev-vdW-DF2": -0.38, "RPBE-D3": -0.17}, "agreement": "The 3 functionals agree on the sign. They span 0.22 eV, or 138% of r²SCAN+rVV10's value.", "in_r²SCAN+rVV10": {"geometry": {"about": "A bond here is a distance within 0.4 Å of the sum of two covalent radii, or 0.3 Å with H.", "binding": "Its N is bonded to 1 C of the surface.", "bonds_to_the_surface": {"adsorbate N (which had bonds to 2 H) to surface C (which had bonds to 3 C)": {"ang": [1.51], "bond_index_ICOBI": [0.92]}}, "height_of_its_lowest_N_over_the_outermost_C_ang": 2.06, "its_most_changed_bonds_free_and_adsorbed_ang": {"N–H": [[1.026, 1.018], [1.026, 1.018]]}, "angles_free_and_adsorbed_deg": {"at its bonded N": [[102.8], [106.5]]}, "largest_move_in_the_slab_but_for_H_ang": {"C": 0.5}, "shortest_distance_to_its_periodic_images_ang": 10.64}, "parts_of_the_energy_eV": {"straining_the_slab": 1.28, "straining_the_adsorbate": 0.01, "joining_the_two_in_those_shapes": -1.45}, "rVV10's_term_within_the_whole_eV": -0.11, "bader_charges_e": {"net_on_the_adsorbate's_atoms": -0.26, "at_its_closest_bonds_before_and_after": {"adsorbate N (which had bonds to 2 H)": [-0.67, -0.96], "surface C (which had bonds to 3 C)": [0.0, 0.34]}}, "dipole_of_the_free_adsorbate_debye": 1.77, "work_function_clean_and_covered_eV": [4.27, 4.33], "moments_muB": {"free_adsorbate": 1.0, "clean_slab": 0.0, "slab_with_the_adsorbate": 0.88, "of_which_on_the_adsorbate_by_hirshfeld": 0.06, "largest_on_an_atom_of_the_slab": {"C": 0.1}}, "vibrations": {"about": "Harmonic and unscaled. The slab is fixed but for atoms bonded to the adsorbate (unless 6.5 or more times as heavy as their partner), so some modes are partly the slab's. The zero-point change is with all of it fixed. The adsorbed list has only modes with over 12% of their kinetic energy on the adsorbate, so it may lack the C–N stretching against the surface, in which mostly the slab's lighter atom moves. Modes against the surface are rough, and those under 100 cm⁻¹ aren't listed.", "free_per_cm": [3455, 3361, 1531], "adsorbed_per_cm": [3518, 3424, 1616, 1276, 1101, 974, 953, 797, 467, 301, 252, 244], "change_of_zero_point_energy_on_adsorption_eV": 0.23}, "other_relaxed_structures": [{"binding": "No atom of it is within bonding distance of the surface, and it has no ordinary hydrogen bond.", "energy_from_the_same_zero_eV": -0.15}], "structure": {"about": "In Å, from the slab's nearest atom, with z along the outward normal.", "cell_ang": [[12.274, 0.0, 0.0], [-6.137, 10.629, 0.0], [0.0, 0.0, 17.0]], "adsorbate": ["N 0.07 0.04 1.51", "H 0.04 -0.92 1.85", "H -0.77 0.49 1.86"], "nearest_atoms_of_the_slab": ["C 0.00 0.00 0.00", "C 0.00 1.45 -0.40", "C 1.25 -0.72 -0.41", "C -1.25 -0.72 -0.40", "C -1.22 2.13 -0.49", "C 1.23 -2.12 -0.51", "C -2.46 -0.01 -0.48", "C -1.24 -2.12 -0.49", "C -0.01 -2.84 -0.50", "C -2.46 1.42 -0.48", "C 2.45 -0.01 -0.49", "C 1.22 2.13 -0.49", "C 2.45 1.42 -0.48"]}}, "orbital_levels_from_the_vacuum_eV": {"about": "An empty level within 1.2 eV of the vacuum is left out.", "r²SCAN+rVV10": {"free_adsorbate": {"highest_filled": -7.51, "lowest_empty": -3.56}}}, "runs_below": "They are those on the slab with its adsorbate, and any that ran out of memory. The references' had like inputs, and are left out with their warnings. The first steps were stopped after six on purpose, which the DFT code can call a failure.", "run_times": ["relaxations with a learned potential, and not DFT (53 atoms): 18 s on one shared H100.", "search for poses with the learned potential PET-MAD-S 1.6.0 and D3 (53 atoms): 551 s on 16 vCPUs (AMD EPYC).", "r²SCAN+rVV10 first steps from several poses in the DFT code, 2 runs (53 atoms): 378 to 693 s each on 8 vCPUs (AMD EPYC).", "r²SCAN+rVV10 relaxation, 3 runs (53 atoms): 76 to 404 s each on 8 vCPUs (AMD EPYC).", "r²SCAN+rVV10 forces at displaced structures, for vibrations, in the DFT code (53 atoms): 1,556 s on 8 vCPUs (AMD EPYC).", "r²SCAN+rVV10 single point, 2 runs (53 atoms): 97 to 303 s each on 8 vCPUs (AMD EPYC).", "rev-vdW-DF2 and RPBE single points (53 atoms): 178 s on 8 vCPUs (AMD EPYC)."]}